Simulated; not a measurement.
{"formula": "LaNi2Au3", "space_group": "P6/mmm", "property": "Mössbauer parameters", "of": {"nucleus": "197Au"}, "method": {"name": "r²SCAN", "program": "dft", "known_error": "Those of linear gold(I) were 11 to 38% too small, and those of square-planar gold(III) up to 1.9 mm/s off, most of all where the measured one is near zero."}, "notes": ["Spin–orbit coupling is left out, which can move the gradients at and beside Au. In our tests it moved some heavy elements' by next to nothing, and Bi's in Bi₂Se₃ by over half.", "Where the asymmetry is near 1, the signs and Vzz's axis say little.", "The line was fitted to shifts from −1.47 to +2.45 mm/s, so one outside that range may be further off."], "values": {"sites": {"Au": {"isomer_shift_mm_per_s": null, "quadrupole_splitting_mm_per_s": -2.62, "Vzz_1e21_V_per_m2": -21.5, "asymmetry": 0.97, "Vzz_axis": "at right angles to c"}}}, "structure": {"cell": {"a": 5.455, "c": 4.215}, "sites": [["La", "1a", 0, 0, 0], ["Ni", "2c", "1/3", "2/3", 0], ["Au", "3g", 0.5, 0, 0.5]], "relaxed_in": "r²SCAN", "starting_structure": "a calculated one from the Alexandria database"}, "ground_state": {"method": "r²SCAN", "program": "dft", "energy_above_hull_meV_per_atom": 130, "magnetic_order": "none"}, "notes_on_the_results": {"notes": ["The parameters are for atoms at rest. Velocities are for the γ ray of 77.3 keV. The splitting has the sign of eQVzz, for the ground level's tabulated quadrupole moment Q of +547 mb (Stone, IAEA, INDC(NDS)-0833, 2021).", "At Au the isomer shift comes out as +2.91 mm/s.", "By Löwdin's projections in the DFT code, Au's d orbitals hold 9.64 electrons, and dxy + dx²−y² − (dxz + dyz)/2 − dz² is +0.02, with z along the axis of Vzz. These counts move charge from anions to cations, so they compare only between sites with like neighbours, and to about 0.03 electron. A positive imbalance makes Vzz more positive, but uneven p orbitals, which aren't counted, often outweigh it.", "The isomer shift is against a source in Pt, from the density at the nucleus by a straight line that is fitted to the measured shifts of 12 sites. It misses those by nearly a fifth of their range, so the shift isn't given as a value."]}, "run_times": {"this_property": ["r²SCAN single point with electric field gradients (6 atoms, 4,275 k-points): 48 s on 4 vCPUs (Intel Xeon).", "r²SCAN single point with electric field gradients on a coarser k-mesh as a check (6 atoms, 2,160 k-points): 33 s on 4 vCPUs (Intel Xeon).", "r²SCAN single point (6 atoms, 972 k-points): 47 s on 4 vCPUs (Intel Xeon).", "Together these used 8.5 vCPU-minutes."]}}